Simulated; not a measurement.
{"film": "amorphous In–Ga–Zn oxide (In:Ga:Zn = 1:3:2)", "defect": "one H in an oxygen vacancy", "method": "Plane-wave PAW DFT in VASP 6.6.1, with the potentials In_d, Ga_d_GW, Zn, O and H, at 450 eV, in a periodic amorphous cell of about 72 metal atoms, made self-consistent at the one k-point (¼, ¼, ¼). Each run begins with a rough one in PBEsol, which in a charged cell gives a BRMIX warning, as it starts from neutral atoms. Every run is a single point at a structure that r²SCAN relaxed in our DFT code, in a cell that a learned potential had quenched. A defect's structure is a minimum from a search about one site. It needn't be the lowest there, nor its charge the stable one. The cell has one defect for about 100 O, and a uniform background cancels any charge. Its O are matched to the perfect film's by the least movement, which also names any vacant site, and a distance from the defect is from the nearest of that site and its H. r²SCAN and LAK are meta-GGAs, and HSE06 is a screened hybrid. A shift is a core electron's binding energy, as XPS sees it, less its element's mean in the perfect cell. An initial-state shift has no hole, and is that of the depth of r²SCAN's 1s level, for the metals too. A shift with the hole comes from the cost in total energy of taking an electron from one atom's O 1s, In 3d, Ga 2p or Zn 2p shell and out of the cell, while the valence electrons relax, without spin, and the atoms and the other core electrons are held. That cost less the 1s level's depth is set against its mean over eight O, or two atoms of that metal, drawn at random from the perfect cell, and the difference is added to the initial-state shift. A defect's cell is aligned with the perfect one on the levels of the half of the atoms that lie furthest from the defect. The atoms described are any hydroxyl's O, the nearest metal to any H on metal and, where electrons are trapped, the nearby metal or pair of metals whose spheres gain most s electrons in r²SCAN. Beside an H, those must also match the metals that hold the electrons in our DFT code. If that leaves no O or no metal, the most changed one is added, which is that within 4 Å whose 1s level the defect moves most, up or down. In, Ga and Zn count as bonded to O within 2.65, 2.35 and 2.5 Å, and to H within 2.45, 2.2 and 2.25, and H to O within 1.3.", "film's_making": "The film is modelled by 8 cubic, periodic and stoichiometric cells of 168 atoms, with no surface and no hydrogen of their own. A learned potential cooled each from a melt, at 10 K/ps from 1,900 to 700 K, at no pressure. r²SCAN relaxed the cells to zero pressure, though a cube keeps a shear stress of about 1 GPa, and aged them: it put a vacancy (neutral, and +2) or a proton at each O, or a hydride beside each metal atom, relaxed, undid that and relaxed again, and kept any form that was over 0.04 eV lower with no O–O or metal–metal bond. A wider search can still find lower ones. A sputtered or ALD film isn't made so, and its structure may differ.", "known_errors": "An initial-state shift can have the wrong sign beside a defect: in our first 450 or so defects, r²SCAN's hole added 0.4 to 1.0 eV at a hydroxyl, and took 0.3 to 1.0 eV from a metal with trapped electrons, 0.2 ± 0.1 from a hydride's metal and 0.1 ± 0.2 from an O beside a vacancy. Beside a charged defect that was alone, with no free carriers, the shifts would be roughly 0.2 eV higher for each positive charge and lower for each negative one, which can be 100% of them, and that isn't added. The few drawn atoms leave the zero of the shifts with a hole unsure by about 0.04 eV, or 8% of a shift of 0.5 eV. In five defects' cells, a cutoff of 600 eV or four k-points moved r²SCAN's shifts by at most 0.01 eV, or 2% of their mean size. Between gases, such shifts were within about 5% of those of PySCF with all electrons, though each metal had only two or three gases. No larger cell was tried, and no second code has repeated a film.", "lab_check": "Against hydroxyls' measured O 1s shifts in eight crystalline hydroxides and oxyhydroxides, r²SCAN's were 14% (0.16 eV) off on average, mostly too small, which passes our bar of 25%. LAK's and HSE06's were 12% off. In amorphous InGaZnO₄, ZnGa₂O₄ and ZnAl₂O₄, seven separations of O 1s from a metal's line, less the same in that metal's own oxide, were 92% (0.23 eV) off in r²SCAN, which misses that bar, though the sources themselves scatter by 0.1 to 0.3 eV. The shifts of metal–metal bonds in GaSe and InSe had the right sign and were 33% too small, but are too few for a test. No shift at a vacancy or a hydride was checked.", "series": "XPS shifts: single H atoms in oxygen vacancies in amorphous In–Ga–Zn oxide (In:Ga:Zn = 1:3:2)", "cell": {"name": "cell 7, site 104", "atoms_with_no_defect": "In12 Ga36 Zn24 O96", "side_Å": 12.93, "film's_density_g/cm³": 5.48}, "charge": "+1", "hydrogen_is": "H on metal", "metals_about_the_vacant_site_in_the_perfect_film": "Ga2Zn", "atoms_within_4_Å_of_the_defect_or_described_below,_by_their_numbers_in_this_cell,_xyz_in_Å": "the vacant site: -0.44 -0.03 0.18; H 167: 0.00 0.00 0.00; Ga 37: 0.58 0.93 -1.26; Ga 32: 1.23 -0.90 0.80; O 91: 1.34 0.02 2.34; O 76: -0.90 1.88 -1.84; O 166: 0.97 -0.21 -2.60; O 72: 0.63 -2.61 0.82; O 121: 1.97 1.93 -0.66; Zn 56: -2.99 -0.38 1.41; O 137: 2.83 -0.67 0.00; O 161: -3.36 0.55 -0.20; O 103: -2.07 0.75 2.69; Ga 13: -2.62 1.99 -1.02; Ga 42: -1.50 2.40 2.08; O 128: -2.16 3.07 0.44; O 108: 0.27 2.78 2.24; Zn 66: 1.98 1.95 2.29; Ga 43: 0.14 -3.69 -0.63; O 116: -3.14 -2.22 1.66; Ga 15: 3.65 1.02 -0.14; O 96: -1.66 -3.63 -0.69", "atoms": [{"line": "O 1s of atom 121", "is": "the most changed O within 4 Å", "neighbours_(and_how_many_O_each_metal_has)": "Ga at 1.82 Å (3 O), Ga at 1.87 Å (4 O), Ga at 1.98 Å (4 O)", "from_the_defect_Å": 2.84, "in_the_perfect_film": "Ga at 1.84 Å (4 O), Ga at 1.84 Å (4 O), Ga at 2.08 Å (5 O)", "moved_from_there_Å": 0.21, "initial-state_shift_in_r²SCAN_eV": 0.51, "of_which_the_change_from_the_perfect_film_eV": 0.53, "shift_with_the_hole_eV": {"r²SCAN": 0.66, "LAK": 0.66, "HSE06": 0.68}}, {"line": "Ga 2p of atom 37", "is": "the nearest metal to an H on metal", "neighbours": "O at 1.80, 1.82 and 1.85 Å; H at 1.67 Å; nearest metal Ga at 2.83 Å", "from_the_defect_Å": 1.67, "in_the_perfect_film": "O at 1.84, 1.84, 1.84 and 1.85 Å; nearest metal Ga at 2.85 Å", "moved_from_there_Å": 0.26, "initial-state_shift_in_r²SCAN_eV": 0.8, "of_which_the_change_from_the_perfect_film_eV": 0.76, "shift_with_the_hole_eV": {"r²SCAN": 0.66, "LAK": 0.66, "HSE06": 0.69}}], "other_atoms_within_4_Å": {"columns": "the atom (and its neighbours), its distance from the defect in Å, its initial-state shift in r²SCAN, and the change in that from the perfect film, in eV", "rows": ["Ga 32 (3 O and 1 H, was 4 O) 1.72 0.61 0.80", "O 91 (InGaZn) 2.70 0.18 0.23", "O 76 (Ga3) 2.78 0.81 0.27", "O 166 (Ga2Zn) 2.78 0.22 0.16", "O 72 (Ga2Zn) 2.81 0.73 0.28", "Zn 56 (4 O) 2.85 -0.03 0.07", "O 137 (InGa2, was Ga2Zn) 2.91 0.02 0.18", "O 161 (InGaZn) 3.00 -0.32 -0.26", "O 103 (Ga2Zn) 3.10 0.47 0.20", "Ga 13 (4 O) 3.20 -0.16 -0.11", "Ga 42 (4 O) 3.27 -0.22 0.04", "O 128 (Ga3) 3.56 0.44 -0.02", "O 108 (InGaZn) 3.56 -0.75 0.07", "Zn 66 (4 O) 3.60 -0.24 0.20", "Ga 43 (4 O) 3.74 0.14 -0.02", "O 116 (GaZn2) 3.78 -0.37 -0.14", "Ga 15 (4 O, was 5 O) 3.79 -0.07 0.12", "O 96 (Ga2Zn) 3.89 -0.27 0.01"]}, "initial-state_shifts_in_r²SCAN_of_the_cell's_95_O": {"mean_change_from_the_perfect_film_of_the_12_within_4_Å_eV": 0.13, "greatest_eV": {"here": 0.83, "at_the_same_sites_in_the_perfect_film": 0.91}, "number_over_+0.8_eV": {"here": 2, "at_the_same_sites_in_the_perfect_film": 1}}, "rough_addition_to_the_shifts_beside_the_defect_if_it_were_alone,_with_no_background_or_free_carriers,_as_a_point_charge_in_the_film's_calculated_static_permittivity_eV": 0.23, "mean_seconds_for_one_hole_on_16_vCPUs,_with_the_last_two_starting_from_r²SCAN's_orbitals": {"the start in PBEsol": 288, "r²SCAN": 474, "LAK": 436, "HSE06": 2478}, "run_times": ["r²SCAN ground state, with core levels and field gradients, in VASP, 2 runs (168 atoms): 778 to 962 s each on 16 vCPUs (AMD EPYC, Intel Xeon).", "single points with a core hole in r²SCAN, then LAK, then HSE06, in VASP, 2 runs (168 atoms): 3,464 to 3,891 s each on 16 vCPUs (AMD EPYC, Intel Xeon).", "LAK ground state, with core levels and field gradients, in VASP (168 atoms): 793 s on 16 vCPUs (Intel Xeon).", "HSE06 ground state, with core levels and field gradients, in VASP (168 atoms): 2,670 s on 16 vCPUs (Intel Xeon)."]}